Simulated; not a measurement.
{"title": "Si₃H₈(g) + H* → Si₂H₅* + SiH₄(g), at a surface Si atom at a step's edge on H-covered Si(001)-2×1 with unrebonded SB steps", "sort": "exchange with a surface group", "process": "epitaxy on Si from the vapour, or its doping, pretreatment or contamination", "equation": "Si₃H₈(g) + H* → Si₂H₅* + SiH₄(g)", "surface": "H-covered Si(001)-2×1 with unrebonded SB steps: a strip of the top layer, three dimers long, that repeats every eight surface spacings. The steps cross its dimer rows, and each atom of their edges keeps a dangling bond. Each dangling bond bears H. The site is a surface Si atom at a step's edge. In the equation, * marks a group on the surface.", "molecules": ["trisilane"], "series": [{"series": "exchange with a surface group, as the face changes (reaction: Si₃H₈(g) + H* → Si₂H₅* + SiH₄(g); crystal: Si; cover of the other sites: H)", "what_changes": "the face", "here": "(001)-2×1 with unrebonded SB steps, at a surface Si atom at a step's edge"}, {"series": "exchange with a surface group, as the reaction changes (crystal: Si; face: (001)-2×1 with unrebonded SB steps; cover of the other sites: H; at a surface Si atom at a step's edge)", "what_changes": "the reaction", "here": "Si₃H₈(g) + H* → Si₂H₅* + SiH₄(g)"}], "method": {"slab": "The slab has 7 atomic layers, and was built at the bulk's r²SCAN+rVV10 lattice constants. Its lowest two layers are held, as is the underside's ending of H. The top's reconstruction and cover were chosen, and weren't tested against others. For this record DFT relaxed all but the 128 held atoms of the slab's 304 (Si₂₀₄H₁₀₀), in a periodic cell of 15.37 by 30.75 Å at 90° (4.73 nm²) that is 27.5 Å high.", "dft": "Plane-wave PAW DFT in our DFT code, with a cutoff of 510 eV (around which the plane waves fade out), the single k-point (0.25, 0.25), Gaussian smearing of 0.02 eV and a dipole correction. Each gas is one molecule in a box, at the same cutoff. Structures were converged on r²SCAN+rVV10's own forces, to 0.03 eV/Å unless a doubt says otherwise, by our optimiser, in which a learned potential only chooses the next point. Each energy is then a single point with a search for lower electronic states, magnetic ones included. The values in HSE06-D3(BJ), rev-vdW-DF2, RPBE and ωB97M-V are such single points on r²SCAN+rVV10's structures, and not those methods' own minima or saddles. RPBE has no dispersion term, so can put a state that dispersion binds, as it does a large adsorbed molecule, far too high.", "search": "Paths were searched with the potential PET-MAD (PET-MAD-S 1.6, learned from r²SCAN without spin), with D3(BJ) added. From 2 choices of reacting atoms it relaxed 143 poses with the bonds half made, tried to climb from 21 of them to saddles, and drove the bonds from 10 other starts, and found 11 paths, repeats included. The choices were of these sorts: the two bonds swap partners; the molecule's Si atom gives one of its own H atoms to the leaving group, and takes the surface's. 6 of the lowest paths were then tried in DFT. The record gives one that runs downhill from the gas if there is one, and otherwise the lowest, preferring those without side reactions. Each saddle has a negative curvature in DFT, and was followed down on both sides. A lower path, or another reaction altogether, may exist. Any barrier between the gas and the path's start wasn't searched for in DFT.", "clusters": "A value “on a cluster” is the slab's in ωB97M-V, plus the named method's less ωB97M-V's on H18Si7, which is cut from each structure around the reacting atoms, with H on its 8 cut bonds. A gas is its own cluster. Those runs are our DFT code's, all-electron and scalar-relativistic, with the functionals in x2c-TZVPPall with added diffuse functions, and with no counterpoise correction. CCSD(T) is on restricted Hartree–Fock orbitals, with a frozen core and frozen natural orbitals, in x2c-TZVPPall, and MP2 adds the step to x2c-QZVPPall with diffuse functions, without extrapolating. Whatever the cluster leaves out, such as most of a molecule's binding by dispersion, stays the hybrid's. As a test of the cut, the change from r²SCAN+rVV10 to ωB97M-V in the barrier differs by 0.01 eV between cluster and slab, or 0% of that value.", "zero_point_terms": "They are harmonic, from the vibrations of 17 atoms at and around the reacting bonds, with all the others held. Each is for r²SCAN+rVV10's own states, and needn't suit a method whose value is between others.", "warnings": "The optimiser's points go through the program's interface for dynamics, which can warn of a trajectory's energy whenever the search jumps to an unrelated structure. A real change of electronic state at a given structure shows against its single point, and is then listed as a doubt."}, "known_errors": ["This sort of step hasn't been checked against measurements. Where 17 of our saddles' energies from the gas were set against experiments, mostly for small molecules on silicon and metals, r²SCAN+rVV10 was off by 0.38 eV on average (70% of their mean size), and too low in 16. On the same structures the error was 0.30 eV (55%) in rev-vdW-DF2, 0.28 eV (51%) in RPBE.", "In 94 random steps of this kind, a second search with two to four times the tries found a path more than 0.1 eV lower, or one with no barrier, in 6, where barriers averaged 1.0 eV. Six slower ones hadn't ended, and neither search can find a mechanism that wasn't among its routes.", "On our structures, mostly of non-metals, VASP's single points repeated 133 of r²SCAN+rVV10's barriers to 0.008 eV on average (1% of their mean size), and 159 reaction energies to 0.012 eV (1%). A finer k-mesh moved such values by under 0.01 eV on average (under 1%), and by 0.17 eV at most.", "Energies are electronic ones, extrapolated to no smearing, with no zero-point, thermal or entropy terms and no spin–orbit coupling. They hold for this slab and coverage, and the slab's size wasn't varied for this case."], "reacting_bonds": {"site_and_mechanism": "the molecule's Si atom gives one of its own H atoms to the leaving group, and takes the surface's", "bonds_to_form": ["Si305–Si27", "Si305–H303", "H314–Si306"], "bonds_to_break": ["Si305–Si306", "Si305–H314", "Si27–H303"]}, "outcome": "One saddle was found on the path.", "values": [{"quantity": "barrier", "definition": "The energy of the saddle less that of the path's start.", "eV": {"r²SCAN+rVV10": 1.67, "CCSD(T) on a cluster": 1.75, "HSE06-D3(BJ)": 1.59, "rev-vdW-DF2": 1.53, "RPBE": 1.69, "ωB97M-V": 1.61}, "agreement": "The slab's 4 methods with dispersion span 0.14 eV, or 8% of r²SCAN+rVV10's value.", "zero_point_term_to_add_eV": {"r²SCAN+rVV10": -0.03}}, {"quantity": "saddle's energy from the gas", "definition": "The energy of the saddle less that of the reactants apart. It's negative where the saddle lies below the gas's level.", "eV": {"r²SCAN+rVV10": 1.31, "CCSD(T) on a cluster": 1.26, "HSE06-D3(BJ)": 1.02, "rev-vdW-DF2": 1.13, "RPBE": 1.98, "ωB97M-V": 1.12}, "agreement": "The slab's 4 methods with dispersion agree on the sign, and span 0.29 eV, or 22% of r²SCAN+rVV10's value. RPBE, without dispersion, has the same sign as r²SCAN+rVV10.", "zero_point_term_to_add_eV": {"r²SCAN+rVV10": 0.0}}, {"quantity": "reverse barrier", "definition": "The energy of the saddle less that of the path's end.", "eV": {"r²SCAN+rVV10": 1.67, "CCSD(T) on a cluster": 1.79, "HSE06-D3(BJ)": 1.65, "rev-vdW-DF2": 1.52, "RPBE": 1.48, "ωB97M-V": 1.66}, "agreement": "The slab's 4 methods with dispersion span 0.15 eV, or 9% of r²SCAN+rVV10's value.", "zero_point_term_to_add_eV": {"r²SCAN+rVV10": -0.05}}, {"quantity": "largest rise", "definition": "Each method's own largest rise from one state to a later one, between the reactants and the products, among the states that it calculated. In r²SCAN+rVV10 it's from the path's start to the saddle.", "eV": {"r²SCAN+rVV10": 1.67, "CCSD(T) on a cluster": 1.75, "HSE06-D3(BJ)": 1.59, "rev-vdW-DF2": 1.53, "RPBE": 1.98, "ωB97M-V": 1.61}, "agreement": "The slab's 4 methods with dispersion span 0.14 eV, or 8% of r²SCAN+rVV10's value.", "zero_point_term_to_add_eV": {"r²SCAN+rVV10": -0.03}}, {"quantity": "adsorption energy", "definition": "The energy of the path's start less that of the reactants apart. It's negative where the gas binds, before it reacts. Only places near the reacting sites were searched.", "eV": {"r²SCAN+rVV10": -0.36, "CCSD(T) on a cluster": -0.49, "HSE06-D3(BJ)": -0.56, "rev-vdW-DF2": -0.4, "RPBE": 0.29, "ωB97M-V": -0.49}, "agreement": "The slab's 4 methods with dispersion agree on the sign, and span 0.20 eV, or 56% of r²SCAN+rVV10's value. RPBE, without dispersion, has the opposite sign to r²SCAN+rVV10.", "zero_point_term_to_add_eV": {"r²SCAN+rVV10": 0.02}}, {"quantity": "reaction energy", "definition": "The energy of the products apart less that of the reactants apart. It's negative where the step releases energy. The surface after was relaxed from this path's end, and may not be in its lowest form.", "eV": {"r²SCAN+rVV10": -0.2, "CCSD(T) on a cluster": -0.32, "HSE06-D3(BJ)": -0.39, "rev-vdW-DF2": -0.22, "RPBE": 0.32, "ωB97M-V": -0.31}, "agreement": "The slab's 4 methods with dispersion agree on the sign, and span 0.19 eV, or 95% of r²SCAN+rVV10's value. RPBE, without dispersion, has the opposite sign to r²SCAN+rVV10.", "zero_point_term_to_add_eV": {"r²SCAN+rVV10": 0.0}}, {"quantity": "reaction energy to the lowest product found", "definition": "The same equation's energy, to the lowest product of a separate search over sites and conformers, which a learned potential proposed and DFT relaxed. No path to that product was calculated. This case's series take this value. In it Si27 is bonded to Si305, Si59, Si3 and Si58; H303 is bonded to Si305; Si305 is bonded to H303, H315, Si310 and Si27.", "eV": {"r²SCAN+rVV10": -0.26, "HSE06-D3(BJ)": -0.45, "rev-vdW-DF2": -0.29, "RPBE": 0.3, "ωB97M-V": -0.37}, "agreement": "The slab's 4 methods with dispersion agree on the sign, and span 0.19 eV, or 73% of r²SCAN+rVV10's value. RPBE, without dispersion, has the opposite sign to r²SCAN+rVV10."}, {"quantity": "reaction energy before anything leaves", "definition": "The energy of the path's end less that of the reactants apart.", "eV": {"r²SCAN+rVV10": -0.37, "CCSD(T) on a cluster": -0.53, "HSE06-D3(BJ)": -0.63, "rev-vdW-DF2": -0.39, "RPBE": 0.51, "ωB97M-V": -0.55}, "agreement": "The slab's 4 methods with dispersion agree on the sign, and span 0.26 eV, or 70% of r²SCAN+rVV10's value. RPBE, without dispersion, has the opposite sign to r²SCAN+rVV10.", "zero_point_term_to_add_eV": {"r²SCAN+rVV10": 0.04}}, {"quantity": "desorption energy of what leaves", "definition": "The energy of the products apart less that of the path's end. It includes the surface's relaxation afterwards, and no barrier to it was searched for.", "eV": {"r²SCAN+rVV10": 0.17, "CCSD(T) on a cluster": 0.22, "HSE06-D3(BJ)": 0.25, "rev-vdW-DF2": 0.17, "RPBE": -0.19, "ωB97M-V": 0.24}, "agreement": "The slab's 4 methods with dispersion agree on the sign, and span 0.08 eV, or 47% of r²SCAN+rVV10's value. RPBE, without dispersion, has the opposite sign to r²SCAN+rVV10.", "zero_point_term_to_add_eV": {"r²SCAN+rVV10": -0.04}}], "rate_constants": {"about": "log₁₀ of rates in s⁻¹ over one saddle at one site, by harmonic transition-state theory. Each takes its method's energies, and r²SCAN+rVV10's quantum vibrations of the atoms that the zero-point terms cover, with those under 50 cm⁻¹ raised to that. The spread is that of the methods with dispersion. It isn't the whole error, since tunnelling, other paths, anharmonic motion and the other atoms' entropy are left out. None is given where a barrier is too low for the theory, or from a molecule that the method binds by under 3kT. They haven't been checked against measurements, and aren't rates of growth or etching.", "tables": [{"of": "From the gas over the saddle. It's for a free site and an ideal gas at 1 Torr, and holds while adsorbed molecules mostly desorb again. None is given where they would mostly fill the site.", "rates": [{"celsius": 400, "log10_per_second": {"r²SCAN+rVV10": -8.9, "CCSD(T) on a cluster": -8.6, "HSE06-D3(BJ)": -6.8, "rev-vdW-DF2": -7.6, "RPBE": -14.0, "ωB97M-V": -7.5}, "spread_in_decades": 2.1}, {"celsius": 600, "log10_per_second": {"r²SCAN+rVV10": -6.5, "CCSD(T) on a cluster": -6.2, "HSE06-D3(BJ)": -4.9, "rev-vdW-DF2": -5.5, "RPBE": -10.4, "ωB97M-V": -5.4}, "spread_in_decades": 1.6}, {"celsius": 800, "log10_per_second": {"r²SCAN+rVV10": -5.0, "CCSD(T) on a cluster": -4.7, "HSE06-D3(BJ)": -3.6, "rev-vdW-DF2": -4.1, "RPBE": -8.1, "ωB97M-V": -4.1}, "spread_in_decades": 1.4}, {"celsius": 1000, "log10_per_second": {"r²SCAN+rVV10": -3.9, "CCSD(T) on a cluster": -3.7, "HSE06-D3(BJ)": -2.7, "rev-vdW-DF2": -3.2, "RPBE": -6.5, "ωB97M-V": -3.1}, "spread_in_decades": 1.2}]}, {"of": "From the path's start over the saddle. The molecule can desorb instead, so this doesn't rank gases by how readily they react.", "rates": [{"celsius": 400, "log10_per_second": {"r²SCAN+rVV10": -0.1, "CCSD(T) on a cluster": -0.7, "HSE06-D3(BJ)": 0.5, "rev-vdW-DF2": 0.9, "RPBE": null, "ωB97M-V": 0.4}, "spread_in_decades": 1.6}, {"celsius": 600, "log10_per_second": {"r²SCAN+rVV10": 2.8, "CCSD(T) on a cluster": 2.3, "HSE06-D3(BJ)": 3.2, "rev-vdW-DF2": 3.5, "RPBE": null, "ωB97M-V": 3.1}, "spread_in_decades": 1.2}, {"celsius": 800, "log10_per_second": {"r²SCAN+rVV10": 4.5, "CCSD(T) on a cluster": 4.1, "HSE06-D3(BJ)": 4.9, "rev-vdW-DF2": 5.1, "RPBE": null, "ωB97M-V": 4.8}, "spread_in_decades": 1.0}, {"celsius": 1000, "log10_per_second": {"r²SCAN+rVV10": 5.7, "CCSD(T) on a cluster": 5.4, "HSE06-D3(BJ)": 6.0, "rev-vdW-DF2": 6.2, "RPBE": null, "ωB97M-V": 5.9}, "spread_in_decades": 0.8}]}, {"of": "Backwards from the path's end over the saddle. The molecule can desorb instead, so this doesn't rank gases by how readily they react.", "rates": [{"celsius": 400, "log10_per_second": {"r²SCAN+rVV10": null, "CCSD(T) on a cluster": -1.0, "HSE06-D3(BJ)": 0.1, "rev-vdW-DF2": null, "RPBE": null, "ωB97M-V": 0.0}}]}]}, "notes": ["HSE06-D3(BJ)'s values are less sure, since the program warned of the saddle (dispersion reference change)."], "states": {"about": "All of these are r²SCAN+rVV10's, unless a key names another method. An atom's number is its place in the cell, and a bonded neighbour is any atom within about 1.3 times the sum of the covalent radii, which at a saddle can be a mere contact. Energies count from the surface before the step, with any arriving gas far away. An imaginary wavenumber is from DFT's curvature along a direction that the optimiser's model gave, so its size is a lower limit. Stiff vibrations are the harmonic ones above 1300 cm⁻¹, of the atoms around the reacting bonds alone. Bader's charges are left out where their basins were doubtful, and on a slab with covalent bonds between like atoms, where their signs can mislead. Löwdin's are on another scale, and are too positive by the electrons that their orbitals miss, as their mean shows. A slab's gap and edges are those of the whole thin slab at its k-points, surface states and underside included, so they aren't the material's own. Those points omit Γ, so they can overstate even the slab's gap, and serve only to compare states. Where a molecule has no bound empty level, its LUMO is a state of its box. The dipole is the whole cell's, and is positive where its positive end is on top.", "in_order": [{"state": "the surface before the step", "is": "a minimum", "lengths_Å": {"Si27–H303": 1.5}, "stiff_vibrations_per_cm": [2137, 2161], "bonded_neighbours_Å": {"Si27": "H303 1.50, Si59 2.34, Si3 2.36, Si58 2.36", "H303": "Si27 1.50"}, "loewdin_charges_e": {"Si27": 0.14, "H303": -0.05, "mean of all atoms": 0.04}, "gap_eV": {"r²SCAN+rVV10": 1.98, "HSE06-D3(BJ)": 2.43}, "band_edges_from_the_vacuum_eV": {"r²SCAN+rVV10": {"highest_filled": -5.4, "lowest_empty": -3.42}, "HSE06-D3(BJ)": {"highest_filled": -5.65, "lowest_empty": -3.22}}, "dipole_e_Å": 0.44}, {"state": "the arriving gas", "is": "a molecule of Si₃H₈", "lengths_Å": {"H314–Si306": 3.16, "Si305–Si306": 2.34, "Si305–H314": 1.49}, "stiff_vibrations_per_cm": [2191, 2198, 2209, 2213, 2217, 2218, 2220, 2222], "bonded_neighbours_Å": {"Si305": "H315 1.49, H314 1.49, Si306 2.34, Si310 2.34", "Si306": "H307 1.48, H309 1.49, H308 1.49, Si305 2.34", "H314": "Si305 1.49"}, "loewdin_charges_e": {"Si305": 0.24, "Si306": 0.4, "H314": -0.06, "mean of all atoms": 0.05}, "homo_lumo_gap_eV": {"r²SCAN+rVV10": 6.35, "HSE06-D3(BJ)": 6.88}}, {"state": "the path's start", "is": "a minimum", "energy_eV": -0.36, "lengths_Å": {"Si305–Si27": 4.54, "Si305–H303": 3.26, "H314–Si306": 3.13, "Si305–Si306": 2.34, "Si305–H314": 1.49, "Si27–H303": 1.5}, "bonded_neighbours_Å": {"Si27": "H303 1.50, Si59 2.34, Si3 2.36, Si58 2.36", "H303": "Si27 1.50", "Si305": "H315 1.49, H314 1.49, Si306 2.34, Si310 2.34", "Si306": "H308 1.49, H307 1.49, H309 1.49, Si305 2.34", "H314": "Si305 1.49"}, "loewdin_charges_e": {"Si27": 0.14, "H303": -0.07, "Si305": 0.22, "Si306": 0.4, "H314": -0.05, "mean of all atoms": 0.04}, "gap_eV": {"r²SCAN+rVV10": 1.97, "HSE06-D3(BJ)": 2.43}, "dipole_e_Å": 0.42}, {"state": "the saddle", "is": "a saddle", "energy_eV": 1.31, "lengths_Å": {"Si305–Si27": 3.14, "Si305–H303": 2.24, "H314–Si306": 1.6, "Si305–Si306": 2.82, "Si305–H314": 1.7, "Si27–H303": 1.52}, "angles_deg": {"Si306–Si305–Si27": 156, "H314–Si305–Si27": 173, "H303–Si27–Si305": 42, "Si306–Si305–H303": 130, "H314–Si305–H303": 160, "Si27–H303–Si305": 112, "Si305–Si306–H314": 33, "Si305–H314–Si306": 117}, "imaginary_wavenumber_per_cm": 88, "bonded_neighbours_Å": {"Si27": "H303 1.52, Si59 2.34, Si3 2.36, Si58 2.36", "H303": "Si27 1.52", "Si305": "H315 1.51, H314 1.70, Si310 2.37, Si306 2.82", "Si306": "H307 1.48, H308 1.48, H309 1.48, H314 1.60, Si305 2.82", "H314": "Si306 1.60, Si305 1.70"}, "loewdin_charges_e": {"Si27": 0.15, "H303": -0.07, "Si305": 0.03, "Si306": 0.65, "H314": -0.06, "mean of all atoms": 0.04}, "gap_eV": {"r²SCAN+rVV10": 1.95, "HSE06-D3(BJ)": 2.41}, "dipole_e_Å": 0.61}, {"state": "the path's end", "is": "a minimum", "energy_eV": -0.37, "lengths_Å": {"Si305–Si27": 2.35, "Si305–H303": 1.49, "H314–Si306": 1.48, "Si305–Si306": 4.33, "Si305–H314": 3.11, "Si27–H303": 3.14}, "bonded_neighbours_Å": {"Si27": "Si305 2.35, Si3 2.35, Si59 2.36, Si58 2.37", "H303": "Si305 1.49", "Si305": "H315 1.49, H303 1.49, Si310 2.34, Si27 2.35", "Si306": "H309 1.48, H314 1.48, H308 1.48, H307 1.48", "H314": "Si306 1.48"}, "loewdin_charges_e": {"Si27": 0.0, "H303": -0.07, "Si305": 0.24, "Si306": 0.54, "H314": -0.12, "mean of all atoms": 0.04}, "gap_eV": {"r²SCAN+rVV10": 1.98, "HSE06-D3(BJ)": 2.43}, "dipole_e_Å": 0.45}, {"state": "the surface after the step", "is": "a minimum", "lengths_Å": {"Si305–Si27": 2.35, "Si305–H303": 1.49, "Si27–H303": 3.15}, "stiff_vibrations_per_cm": [2162, 2179, 2195, 2201, 2217, 2223], "bonded_neighbours_Å": {"Si27": "Si305 2.35, Si3 2.35, Si59 2.36, Si58 2.37", "H303": "Si305 1.49", "Si305": "H315 1.49, H303 1.49, Si310 2.34, Si27 2.35"}, "loewdin_charges_e": {"Si27": 0.0, "H303": -0.07, "Si305": 0.24, "mean of all atoms": 0.04}, "gap_eV": {"r²SCAN+rVV10": 1.98, "HSE06-D3(BJ)": 2.43}, "band_edges_from_the_vacuum_eV": {"r²SCAN+rVV10": {"highest_filled": -5.4, "lowest_empty": -3.43}, "HSE06-D3(BJ)": {"highest_filled": -5.66, "lowest_empty": -3.23}}, "dipole_e_Å": 0.42}, {"state": "the leaving gas", "is": "a molecule of SiH₄", "lengths_Å": {"H314–Si306": 1.48}, "stiff_vibrations_per_cm": [2238, 2243, 2243, 2243], "bonded_neighbours_Å": {"Si306": "H309 1.48, H307 1.48, H308 1.48, H314 1.48", "H314": "Si306 1.48"}, "loewdin_charges_e": {"Si306": 0.56, "H314": -0.08, "mean of all atoms": 0.05}, "homo_lumo_gap_eV": {"r²SCAN+rVV10": 8.81, "HSE06-D3(BJ)": 9.02}}]}, "structures": {"about": "Positions in Å of the reacting groups and the atoms that hold them, with the vacuum along +z. The slab is periodic in its plane, so two bonded atoms may be printed a cell apart. The minima and saddles are r²SCAN+rVV10's.", "the path's start": "Si3 8.40 15.38 15.00; Si27 7.75 13.48 13.76; Si58 5.76 13.49 12.49; Si59 9.61 13.38 12.34; H303 7.75 12.25 14.60; Si305 9.14 10.91 17.23; Si306 9.65 8.64 17.54; H307 9.32 7.84 16.33; H308 11.10 8.48 17.82; H309 8.88 8.10 18.69; Si310 6.86 11.43 17.39; H311 6.66 12.90 17.25; H312 6.05 10.75 16.35; H313 6.37 11.01 18.73; H314 9.83 11.68 18.31; H315 9.69 11.37 15.93", "the saddle": "Si3 8.41 15.37 15.01; Si27 7.75 13.51 13.74; Si58 5.75 13.49 12.48; Si59 9.63 13.38 12.34; H303 7.69 12.23 14.55; Si305 8.95 12.35 16.40; Si306 9.65 10.35 18.25; H307 8.45 9.53 17.97; H308 10.88 9.76 17.67; H309 9.79 10.54 19.71; Si310 6.75 11.95 17.17; H311 5.88 13.06 16.69; H312 6.13 10.67 16.73; H313 6.71 11.98 18.66; H314 9.71 11.90 17.85; H315 9.31 11.00 15.81", "the path's end": "Si3 8.43 15.48 14.98; Si27 7.74 13.54 13.83; Si58 5.77 13.51 12.51; Si59 9.59 13.36 12.39; H303 6.26 11.07 15.09; Si305 7.34 11.99 15.55; Si306 10.65 13.11 18.10; H307 10.15 11.94 18.86; H308 12.10 12.94 17.81; H309 10.43 14.35 18.87; Si310 6.50 13.02 17.47; H311 5.51 14.06 17.11; H312 5.83 11.99 18.30; H313 7.57 13.66 18.29; H314 9.91 13.20 16.82; H315 8.54 11.18 15.90"}, "run_times": ["relaxations with the learned potential PET-MAD and D3(BJ) (304 atoms): 45 s on 8 vCPUs (AMD EPYC).", "search for the step's paths with the learned potential PET-MAD and D3(BJ) (315 atoms): 9,685 s on 16 vCPUs (Intel Xeon).", "r²SCAN+rVV10 relaxation in our DFT code, with the learned potential PET-MAD choosing the steps, 8 runs (304 to 315 atoms): 168 to 729 s each on 16 vCPUs (AMD EPYC, Intel Xeon).", "a run of our DFT code that needed more memory, 14 runs (304 to 315 atoms): 141 to 340 s each on 16 vCPUs (AMD EPYC, AMD EPYC 9755, Intel Xeon).", "r²SCAN+rVV10 single point in our DFT code, with a search for lower electronic states, 11 runs (304 to 315 atoms): 234 to 430 s each on 32 vCPUs (AMD EPYC, Intel Xeon, Intel Xeon Platinum 8488C).", "r²SCAN+rVV10 relaxation of a molecule in our DFT code, with the learned potential PET-MAD choosing the steps, 2 runs (5 to 11 atoms): 22 to 24 s each on 8 vCPUs (AMD EPYC).", "r²SCAN+rVV10 single point of a molecule in our DFT code, with a search for lower electronic states, 2 runs (5 to 11 atoms): 31 to 37 s each on 8 vCPUs (AMD EPYC).", "r²SCAN+rVV10 search for saddles and their ends in our DFT code, with the learned potential PET-MAD choosing the steps (315 atoms): 7,085 s on 16 vCPUs (AMD EPYC).", "search for the lowest product with the learned potential PET-MAD and D3(BJ) (315 atoms): 1,019 s on 16 vCPUs (AMD EPYC).", "rev-vdW-DF2 single point in our DFT code, with a search for lower electronic states, 2 runs (304 to 310 atoms): 209 to 212 s each on 32 vCPUs (Intel Xeon, Intel Xeon 6975P-C).", "RPBE single point in our DFT code, with a search for lower electronic states, 2 runs (304 to 310 atoms): 386 to 635 s each on 16 vCPUs (AMD EPYC, AMD EPYC 9755).", "HSE06-D3(BJ) single point in our DFT code, with a search for lower electronic states, 2 runs (304 to 310 atoms): 48 to 56 s each on one H100.", "ωB97M-V single point in our DFT code, with a search for lower electronic states (310 atoms): 293 s on one H100.", "rev-vdW-DF2 single point of a molecule in our DFT code, with a search for lower electronic states, 2 runs (5 to 11 atoms): 13 to 23 s each on 8 vCPUs (AMD EPYC, Intel Xeon).", "RPBE single point of a molecule in our DFT code, with a search for lower electronic states, 2 runs (5 to 11 atoms): 8 to 12 s each on 8 vCPUs (AMD EPYC).", "HSE06-D3(BJ) single point of a molecule in our DFT code, with a search for lower electronic states, 2 runs (5 to 11 atoms): 19 to 28 s each on 8 vCPUs (AMD EPYC, Intel Xeon).", "ωB97M-V single point of a molecule in our DFT code, with a search for lower electronic states, 2 runs (5 to 11 atoms): 76 to 118 s each on 8 vCPUs (Intel Xeon).", "ωB97M-V single point in our DFT code, with a search for lower electronic states (304 atoms): 264 s on one H200.", "rev-vdW-DF2 single points on 4 structures in our DFT code, with a search for lower electronic states (315 atoms): 763 s on 32 vCPUs (AMD EPYC).", "RPBE single points on 4 structures in our DFT code, with a search for lower electronic states (315 atoms): 1,893 s on 16 vCPUs (AMD EPYC).", "HSE06-D3(BJ) single points on 4 structures in our DFT code, with a search for lower electronic states (315 atoms): 209 s on one H200.", "ωB97M-V single points on 4 structures in our DFT code, with a search for lower electronic states (315 atoms): 1,124 s on one H200.", "r²SCAN+rVV10 force constants by finite differences in our DFT code, 5 runs (304 to 315 atoms): 2,903 to 6,411 s each on 16 vCPUs (AMD EPYC, Intel Xeon).", "r²SCAN+rVV10 force constants by finite differences in our DFT code, 2 runs (5 to 11 atoms): 107 to 328 s each on 8 vCPUs (AMD EPYC, Intel Xeon).", "single points of a molecule or a capped cluster in HSE06-D3(BJ), ωB97M-V, r²SCAN+rVV10, in a triple-zeta basis, in our DFT code, 7 runs (5 to 25 atoms): 5 to 30 s each on 8 vCPUs (AMD EPYC).", "CCSD(T) of a molecule or a capped cluster in a triple-zeta basis, with MP2 in a quadruple-zeta one, in our DFT code, 3 runs (5 to 14 atoms): 8 to 83 s each on 8 vCPUs (AMD EPYC, Intel Xeon).", "CCSD(T) of a molecule or a capped cluster in a triple-zeta basis, with MP2 in a quadruple-zeta one, in our DFT code, 4 runs (20 to 25 atoms): 81 to 412 s each on 16 vCPUs (AMD EPYC, Intel Xeon)."]}